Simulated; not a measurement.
{"formula": "TaNbO5", "space_group": "Pnma", "property": "lattice thermal conductivity", "of": {"temperature_K": 300}, "method": {"name": "harmonic phonons by finite displacements in r²SCAN", "program": "Our DFT code for the forces and phonopy 4.13 for the interpolation, with our own scripts for the force constants and sums", "known_error": "In our tests of r²SCAN, 11 of 136 crystals with a measured structure had an imaginary mode, and in 7 crystals whose lowest mode was at 20i to 73i cm⁻¹, VASP's lay within 9 cm⁻¹ of it."}, "notes": ["Wavevectors q are in the reciprocal axes of the conventional cell.", "The values leave out spin–orbit coupling.", "The remaining notes are on the crystal's structure and ground state.", "Another structure of this formula, one from our own calculations in space group P-1, lies 87 meV per atom below the crystal.", "The gap in r²SCAN is typically 20 to 30% too narrow, by our tests."], "caution": "Some of these results are doubtful; see the notes after them.", "structure": {"cell": {"a": 12.286, "b": 5.707, "c": 7.137}, "sites": [["Ta", "4c", 0.1552, 0.25, 0.4679], ["Nb", "4c", 0.4448, 0.25, 0.6501], ["O", "4a", 0, 0, 0], ["O", "4c", 0.0772, 0.25, 0.6899], ["O", "4c", 0.3037, 0.25, 0.5183], ["O", "8d", 0.1198, 0.511, 0.3323]], "relaxed_in": "r²SCAN", "starting_structure": "a calculated one from the Materials Project"}, "values": {"conductivity_W_per_m_K": null}, "ground_state": {"method": "r²SCAN", "program": "our DFT code", "energy_above_hull_meV_per_atom": 89, "magnetic_order": "none"}, "notes_on_the_results": {"notes": ["No conductivity was calculated, since the Boltzmann equation needs every phonon to be real.", "There are imaginary modes at 4 of the 8 wavevectors that were calculated. The lowest calculated mode is 23i cm⁻¹ at q = (1/2, 0, 1/2). It has 75% of its kinetic energy on O and 22% on Ta. O moves furthest. So the crystal would probably distort at 0 K, unless zero-point motion prevents it. Heat can make such a structure stable, which harmonic phonons can't show."]}, "run_times": {"this_property": ["Our DFT code, r²SCAN single point (28 atoms, 32 k-points): 32 s on 4 vCPUs (AMD EPYC).", "Our DFT code, r²SCAN single point, 112 runs: from 10 s (28 atoms, 32 k-points) to 31 s (56 atoms, 16 k-points) on 16 vCPUs, summing to 38 min.", "Our DFT code, r²SCAN DFPT permittivity and Born charges with their ground state (28 atoms, 36 k-points, further k-points of its own for the field's response): 4 s on one H100 GPU.", "phonopy, phonon spectrum and thermal properties from given force constants (28 atoms): 11 s on 4 vCPUs (Intel Xeon).", "phonopy, phonon density of states from given force constants (28 atoms): 2 s on 4 vCPUs (Intel Xeon).", "Together these used 10 vCPU-hours and 4 s of an H100."]}}